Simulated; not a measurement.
{"formula": "KCaIBr2", "space_group": "Cmcm", "property": "Bader charges", "method": {"name": "r²SCAN+rVV10, with Bader's analysis of the density", "program": "our DFT code", "known_error": "In our tests on over 100 crystals, our DFT code's and VASP's mean charges of an element differed by 0.01 e in the median, and by about 0.3 e at most, in perchlorates, where our DFT code's match a calculation with all the electrons."}, "notes": ["A Bader charge is not an oxidation state: in a salt it's usually smaller, and in an alloy it also counts how the atoms share the space.", "Our own script averages the atoms' charges, and gives any maximum of the density on a bond between two like atoms of a non-metal or metalloid to those atoms.", "The values leave out spin–orbit coupling.", "The remaining notes are on the crystal's structure and ground state.", "The gap of a halide in r²SCAN+rVV10 is typically 25 to 35% too narrow, by our tests.", "With spin–orbit coupling a gap in r²SCAN+rVV10 is usually too narrow, so it needn't be nearer the real one than the gap without."], "structure": {"cell": {"a": 4.257, "b": 13.713, "c": 11.662}, "sites": [["K", "4c", 0, 0.2264, 0.25], ["Ca", "4a", 0, 0, 0], ["I", "4c", 0, 0.926, 0.25], ["Br", "8f", 0, 0.3638, 0.5554]], "relaxed_in": "r²SCAN+rVV10", "starting_structure": "a calculated one, made by putting other elements into a structure from the Materials Project or the Crystallography Open Database and relaxing it with the learned potential PET-OMat"}, "values": {"mean_charges_e": {"K": 0.85, "Ca": 1.55, "I": -0.77, "Br": -0.81}, "mean_basin_volumes_Å3": {"K": 22.1, "Ca": 14.0, "I": 51.2, "Br": 41.5}}, "ground_state": {"method": "r²SCAN+rVV10", "program": "our DFT code", "energy_above_hull_meV_per_atom": 17, "magnetic_order": "none"}, "run_times": {"this_property": ["Our DFT code, r²SCAN+rVV10 single point with Bader charges (10 atoms, 108 k-points): 28 s on 4 vCPUs (Intel Xeon)."]}}